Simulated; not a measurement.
{"formula": "ZrTi2Se4", "space_group": "C2/m", "property": "magnetocrystalline anisotropy and orbital moments", "method": {"name": "r²SCAN with spin–orbit coupling, in the projected form, by second variation, summed by tetrahedra", "program": "dft", "known_error": "On 20 ferromagnetic metals in our tests, given their measured structures and orders, it had the measured easy direction for 16 and the anisotropy constant within a factor of two for 10, but another order can reverse its sign. r²SCAN has no unique form for spins that can tilt. On 60 random magnets with small cells, in the DFT code but with smearing, older PAW data and coarser k-meshes, the spin–orbit part in its multicollinear form, which we trust less, differed from the projected form's by a median of 21%, and had the other sign for 6. In the projected form, second variation came within 10% of self-consistent runs for 56 of the 58 of those that had both."}, "notes": ["The anisotropy is for 0 K, and includes the dipolar energy. We haven't tested the orbital moments against measurements.", "An element's sites are numbered as they come in the structure.", "The remaining notes are on the crystal's structure and ground state.", "Without a U, r²SCAN can turn an insulating sulfide or selenide with moments into a metal, as r²SCAN did GaV₄S₈ in our tests, though most such metals had no gap in HSE06 either.", "r²SCAN can give a metal moments that are too large, or that the real one lacks, and can choose the wrong order."], "values": {"anisotropy_constant_MJ_per_m3": 0.094, "anisotropy_energy_meV_per_magnetic_atom": 0.044, "easy_axis": "b", "hard_axis": "[1 0 0.30]", "direction_is_clear_of_the_k_point_error": true, "spin_magnetisation_T": 0.14, "orbital_moments_μB": {"spins along b": {"Zr": -0.008, "Ti": -0.021, "Se1": 0.002}, "spins along [0.17 0 1]": {"Zr": -0.008, "Ti": -0.009, "Se1": 0.001}}}, "structure": {"cell": {"a": 13.911, "b": 3.688, "c": 6.583, "beta": 117.8}, "sites": [["Zr", "2a", 0, 0, 0], ["Ti", "4i", 0.2508, 0, 0.2953], ["Se", "4i", 0.1172, 0, 0.4606], ["Se", "4i", 0.361, 0, 0.0269]], "relaxed_in": "r²SCAN", "starting_structure": "a calculated one from the Alexandria database"}, "ground_state": {"method": "r²SCAN", "program": "dft", "energy_above_hull_meV_per_atom": 37, "magnetic_order": "ferromagnetic"}, "notes_on_the_results": {"notes": ["Spin–orbit coupling is added to the collinear state by second variation. In r²SCAN the spin moments within atomic spheres are Zr −0.12, Ti 0.77 μB.", "The easiest direction is b. Spins along [0.17 0 1] cost 0.044 meV per magnetic atom more, and along [1 0 0.30], the hardest, 0.072. The barrier between the first two is K = 0.094 MJ/m³, to within about 0.006 from the k-points and how they are summed.", "In meV per magnetic atom, the energy along [0.17 0 1] less that along b is made of +0.041 from spin–orbit coupling in second variation with smearing, +0.002 from removing the smearing and +0.001 from the dipolar fields between the atoms (without a sample's shape). Half the change in each element's spin–orbit energy is Zr −0.015, Ti +0.026, Se +0.029. That splits what two elements cause together equally between them, and would add up to the first part if second order were exact.", "Orbital moments are means over a site's atoms, projected on orthogonalised (Löwdin) atomic orbitals, in second variation, and positive where parallel to the atom's spin.", "The anisotropy field 2|K|/M would be 1.72 T and the hardness 2.50, but no field, magnetic hardness or energy product is given as a value where μ₀M is under 0.2 T.", "The dipolar part is summed over the spin density of the run without spin–orbit coupling. It leaves out each atom's field on itself, taking an atom to be all the points that lie nearest to it.", "In its projected form, r²SCAN sees the spin density only along the direction that is being tested, so a tilt of the spins away from that direction has no exchange field.", "The finest k-mesh has 2,400 points. The directions' energies are summed on it by tetrahedra, which have no smearing but converge more slowly with the k-mesh. The density, the spin and orbital moments and the elements' shares have a Gaussian smearing of 0.1 eV. The PAW data and the cutoff, of 495 eV, are the defaults of the DFT code."]}, "run_times": {"this_property": ["r²SCAN single point (7 atoms, 300 k-points, spin-polarised): 36 s on 4 vCPUs (Intel Xeon).", "NumPy and SciPy, dipolar sum over the spin density: 5 s on 4 vCPUs (Intel Xeon).", "r²SCAN single point with force-theorem magnetic anisotropy, continued from the converged state (7 atoms, 300 k-points, 2,400-point k-mesh for the non-self-consistent bands, spin-polarised): 5.7 min on 4 vCPUs (Intel Xeon).", "Together these used 26 vCPU-minutes."]}}